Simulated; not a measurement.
{"formula": "C4H4BrN2NaO3", "space_group": "C2/c", "property": "refractive index and optical absorption", "method": {"name": "r²SCAN+rVV10 by independent particles, moved to HSE06's gap, without excitons, local fields, phonons or spin–orbit coupling", "program": "dft", "known_error": "In our tests on 54 crystals with direct gaps over 1.2 eV, it missed the refractive index measured below the gap by 3% on average, while Abbe numbers were about a quarter too high, and absorption near the edge was often only half the measured."}, "notes": ["Local fields, which are strong in a molecule or a molecular ion, would lower the index most along its bonds, and can halve the birefringence, though they hardly changed a carbonate's.", "The remaining notes are on the crystal's structure and ground state.", "The gap in r²SCAN+rVV10 is typically 20 to 30% too narrow, by our tests."], "caution": "The crystal's structure or ground state is in some doubt; see the notes after the results.", "values": {"refractive_index_at_long_wavelengths": 1.7, "electronic_permittivity": 2.9, "refractive_index_at_589_nm": 1.73, "refractive_index_at_589_nm_by_polarisation": {"along b": 1.62, "perpendicular to the bc plane": 1.75, "along c": 1.82}, "birefringence_at_long_wavelengths": 0.193, "birefringence_at_589_nm": 0.209, "abbe_number": 34, "onset_of_direct_absorption_at_1_per_μm_eV": 4.51, "onset_above_band_gap_eV": 0.04, "onset_of_direct_absorption_at_10_per_μm_eV": 6.03, "direct_absorption_at_589_nm_per_μm": 0, "efficiency_of_an_ideal_solar_cell_0.5_μm_thick_by_direct_absorption_percent": 0.0}, "structure": {"cell": {"a": 14.031, "b": 7.128, "c": 13.854, "beta": 103.03}, "sites": [["Na", "4e", 0, 0.1212, 0.25], ["Na", "4e", 0, 0.6339, 0.25], ["C", "8f", 0.1132, 0.1022, 0.6157], ["C", "8f", 0.1657, 0.083, 0.4599], ["C", "8f", 0.2135, 0.0473, 0.6699], ["C", "8f", 0.2246, 0.4556, 0.8915], ["O", "8f", 0.0454, 0.1258, 0.6565], ["O", "8f", 0.1535, 0.3596, 0.8571], ["O", "8f", 0.1489, 0.1151, 0.3709], ["N", "8f", 0.101, 0.1347, 0.5164], ["N", "8f", 0.2505, 0.493, 0.9917], ["H", "8f", 0.0377, 0.2005, 0.4791], ["H", "8f", 0.2044, 0.4464, 0.0349], ["H", "8f", 0.2107, 0.0359, 0.2349], ["H", "8f", 0.2483, 0.3221, 0.3021], ["Br", "8f", 0.0847, 0.3701, 0.125]], "relaxed_in": "r²SCAN+rVV10", "starting_structure": "a measured one from the Crystallography Open Database"}, "ground_state": {"method": "r²SCAN+rVV10", "program": "dft", "energy_above_hull_meV_per_atom": 88, "magnetic_order": "none"}, "notes_on_the_results": {"notes": ["Every transition is moved up by 0.89 eV, which makes the least direct gap 4.47 eV, as in HSE06. That is also its band gap.", "The transition across r²SCAN+rVV10's least direct gap, at Γ, is forbidden or nearly so: its Kane energy 2|p|²/m is under 0.01 eV. The first transition at that point whose mean Kane energy is 1 eV or more lies 1.70 eV higher.", "Some polarisation reaches 1 per μm at 4.48 eV, and at 4.86 eV all of them do, a spread of 0.38 eV. The first polarisation lies at 42° from c and the last at 25° from c, 67° apart.", "Up to 11 eV, the mean ε₂, smoothed by 0.1 eV, has peaks of 0.58 at 5.1 eV, 5.3 at 6.5 eV, 3.2 at 7.5 eV and 3.4 at 9.3 eV.", "The onsets share the error of HSE06's gap. In our tests on crystals other than halides to which it gave 4 to 6 eV, HSE06 missed 14 measured band gaps by 0.4 eV on average, nearly always too narrow, and 28 edges of absorption by as much, either way.", "The remaining notes are on the crystal's structure and ground state.", "Its volume ends 5% smaller than in the measured structure from which it began."]}, "run_times": {"this_property": ["HSE06 single point with band energies (60 atoms, 15 k-points, bands at 5 k-points): 26 s on 32 vCPUs (AMD EPYC).", "r²SCAN+rVV10 single point with independent-particle optics (60 atoms, 24 k-points, 284 bands, k·p interpolation between the k-points): 61 s on 16 vCPUs (AMD EPYC).", "r²SCAN+rVV10 single point with independent-particle optics (60 atoms, 24 k-points, 1 k-point for the optics, 95 empty bands): 35 s on 16 vCPUs (AMD EPYC).", "Together these used 39 vCPU-minutes."]}}